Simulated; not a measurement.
{"material": "amorphous SiO₂/largely crystalline HfO₂ with an oxide layer of 50% Be and 50% Sn", "family": "dipole layers between amorphous silica and largely crystalline hafnia", "design": {"dopant": "Sn", "codopant": "Be", "share": 50}, "added_cations_1e14_per_cm2": {"Be": 3.63, "Sn": 3.63}, "method": "Learned potentials made this structure. NEP89 quenched the two films, and PET-MAD relaxed them, and then, with every mass set to 25 u, melted the middle of the stack at 5000 K, held it at 3200 K for 4.5 ps, cooled it to 1400 K in 9 ps and then to 100 K, and relaxed it. r²SCAN at 500 eV (PAW, Γ point, dipole correction) then relaxed it for up to 12 steps, towards 0.12 eV/Å. Atoms tagged 0 stayed where the potentials put them, and those tagged 2 moved as one body. The undoped stacks' and crystalline oxides' values were calculated beforehand in the DFT code, with the same PAW files. A threshold shift is the vacuum step of a blank, which is the same stack with a layer of HfO₂, less this stack's.", "check_against_measurements": "This method missed its check: for six elements, differences between mean shifts were 0.32 V off, where 0.25 was allowed and predicting no change gives 0.44. That supports a large change's direction, and not its size. The other quantities are unchecked. No measured shift was compared for Be. No measured shift was compared for Sn.", "limits": "There is no silicon channel, gate metal or fixed charge, and the layer was put at the interface by hand. The potentials have no explicit long-range electrostatics. PET-MAD's energies favour large dipoles more than r²SCAN's do, so it probably exaggerates differences between layers. The slab's free faces can set its gap. The melt's height is fixed by an assumed volume for each oxide, which the added thickness mostly repeats.", "note": "This is one small glass. Its step scatters from glass to glass by 0.6 to 1.2 V, depending on the layer, so only the mean of many is a prediction. A state's shares are as the DFT code divides it among the atoms, and another division would give other shares.", "zero_of_the_shifts": "The blank only adds HfO₂ to HfO₂, which should shift nothing, yet its vacuum step lies 0.26 ± 0.05 V from that of the stack with no layer, for an unknown cause. So the zero of these shifts is unsure by about that much, and those from the blank were mostly more negative than the measured ones.", "threshold_shift_of_all_cells_V": {"mean": -0.002, "standard_error": 0.074, "cells": 120, "mean_from_the_stack_with_no_layer": 0.257}, "r2SCAN": {"vacuum_step_hafnia_less_silica_eV": -2.226, "slab_gap_eV": 2.06, "highest_filled_state_shares": {"O": 0.94, "Si": 0.03, "Hf": 0.02, "Sn": 0.0, "Be": 0.02}, "lowest_empty_state_shares": {"O": 0.52, "Si": 0.01, "Hf": 0.05, "Sn": 0.42, "Be": 0.0}, "threshold_shift_V": 0.53, "largest_force_left_eV_per_angstrom": 0.307, "dopants": {"Be": {"effective_coordination_number": 3.41, "oxygen_bond_angstrom": 1.606, "share_of_its_oxygens_on_Si": 0.23, "share_of_its_oxygens_on_Hf": 0.69}, "Sn": {"effective_coordination_number": 5.23, "oxygen_bond_angstrom": 2.052, "share_of_its_oxygens_on_Si": 0.29, "share_of_its_oxygens_on_Hf": 0.76}}, "Si_O_Si_bridges": 43, "oxygens_on_one_Si": 10, "O_O_bonds": 0}, "structure_from_the_learned_potentials": {"cell_angstrom": [10.5, 10.5, 29.0], "elements": "O O O O O Si Si O O O O O O O Si O O Si O O O Si Si Si Si O O Si O O O Si O Si O O O O O O O Si O O O Si O Si O O Si Si O O Si O Si O O Si Si O O O Si O Si O O Si O Si O O O O Hf Hf O Hf Hf O O O O O O O O Hf O O Hf Hf O Hf O Hf Hf O O O Hf O Hf Hf O Hf O Hf O O O O Hf O Hf Hf O Hf O Hf O Hf O O O O O O O O O O O O O O O Hf Hf Hf O O O Sn O Sn Be Be Be O O Be O O O O Sn O O O O Sn", "tags": "00010000110000011110000101110100111110010010011010111110110100111001111021121221221111122221212221111121122211212212122211121112221211222121211211111111111111111111", "positions_angstrom": [[8.595, 2.858, 5.483], [7.49, 2.323, 7.793], [4.572, 2.184, 8.078], [4.088, 6.725, 12.317], [8.938, 7.068, 8.735], [7.246, 3.088, 6.384], [4.482, 1.883, 6.488], [7.182, 4.684, 6.667], [6.204, 2.207, 15.902], [3.399, 0.837, 10.042], [0.291, 10.341, 8.148], [3.583, 8.041, 6.031], [9.866, 8.601, 6.442], [5.073, 6.066, 6.595], [10.054, 2.414, 6.085], [9.97, 4.522, 11.758], [9.039, 2.97, 15.33], [4.849, 1.4, 9.459], [5.787, 2.225, 10.456], [5.875, 2.416, 5.804], [7.478, 7.368, 6.633], [3.532, 6.531, 6.635], [8.811, 2.454, 8.715], [4.241, 8.339, 12.316], [6.568, 6.095, 7.17], [8.749, 3.797, 9.554], [0.642, 9.174, 12.896], [3.179, 10.273, 14.66], [2.935, 6.519, 8.156], [3.359, 5.017, 10.314], [10.207, 0.818, 5.747], [3.209, 9.513, 6.619], [3.849, 4.068, 12.796], [10.042, 8.672, 11.926], [7.015, 7.725, 17.608], [3.321, 1.349, 14.288], [9.006, 1.158, 9.629], [2.65, 5.409, 5.822], [6.499, 6.269, 8.791], [5.37, 10.342, 9.197], [4.184, 0.282, 6.243], [2.167, 3.931, 6.363], [0.925, 5.664, 9.786], [8.343, 9.506, 8.26], [10.048, 2.59, 7.695], [7.67, 6.807, 9.796], [5.855, 1.934, 13.154], [9.527, 10.202, 9.158], [7.807, 3.017, 11.859], [0.786, 3.398, 5.659], [3.336, 5.313, 11.963], [2.338, 2.979, 16.817], [9.945, 9.433, 10.491], [10.132, 7.099, 11.557], [0.472, 5.748, 11.356], [2.064, 4.099, 7.997], [3.847, 9.8, 9.6], [3.47, 9.246, 13.381], [1.741, 9.798, 6.023], [8.527, 4.23, 11.089], [8.673, 8.107, 7.466], [3.147, 9.31, 8.221], [7.782, 5.672, 10.949], [3.78, 8.73, 10.775], [7.149, 9.19, 11.802], [3.262, 2.797, 5.958], [2.335, 5.307, 9.068], [7.304, 8.222, 10.496], [7.164, 0.298, 11.579], [6.651, 1.846, 11.804], [8.522, 8.878, 12.692], [0.245, 10.005, 6.558], [3.885, 2.705, 23.45], [4.968, 2.998, 19.88], [4.376, 9.965, 15.756], [1.443, 2.704, 23.511], [8.145, 1.134, 19.421], [2.593, 4.454, 23.085], [9.093, 7.954, 21.496], [8.705, 7.302, 16.314], [0.004, 6.203, 21.986], [9.134, 9.709, 23.446], [4.6, 4.696, 18.004], [5.412, 6.391, 19.926], [2.158, 6.275, 16.41], [5.149, 9.442, 19.849], [1.758, 5.625, 12.3], [9.133, 2.708, 23.449], [6.692, 2.706, 23.503], [2.592, 0.954, 23.084], [6.372, 0.956, 21.685], [7.863, 5.918, 19.618], [7.839, 4.456, 23.078], [3.181, 4.235, 19.485], [1.443, 9.702, 23.509], [0.006, 2.706, 21.98], [9.095, 0.962, 21.493], [1.179, 0.966, 19.282], [4.281, 1.079, 19.226], [4.356, 7.603, 17.601], [9.964, 5.26, 17.31], [7.839, 9.698, 19.695], [2.592, 7.953, 23.086], [3.136, 1.806, 17.636], [1.034, 6.433, 18.086], [5.254, 6.206, 21.976], [6.368, 4.456, 21.687], [7.839, 7.955, 23.078], [1.684, 9.988, 15.18], [9.948, 1.18, 16.087], [3.845, 0.956, 21.499], [0.083, 9.897, 19.917], [6.692, 6.206, 23.502], [3.885, 9.708, 23.456], [7.138, 7.884, 19.569], [3.844, 7.96, 21.499], [3.481, 8.14, 19.301], [7.842, 0.956, 23.076], [1.121, 0.955, 21.695], [0.008, 9.704, 21.98], [2.648, 6.199, 19.477], [9.236, 4.459, 19.121], [1.869, 4.101, 17.944], [5.255, 2.706, 21.977], [5.818, 8.716, 12.548], [8.344, 1.274, 17.392], [10.132, 2.458, 19.625], [1.119, 4.456, 21.699], [1.445, 6.203, 23.517], [3.888, 6.206, 23.453], [0.031, 5.807, 19.836], [6.693, 9.707, 23.504], [5.529, 4.556, 15.001], [1.653, 8.304, 18.475], [9.09, 4.462, 21.494], [3.841, 4.46, 21.496], [9.134, 6.205, 23.458], [7.621, 3.082, 19.768], [1.12, 7.95, 21.697], [5.606, 8.506, 16.173], [5.254, 9.707, 21.981], [4.024, 5.758, 16.299], [4.956, 7.063, 15.144], [6.37, 7.957, 21.687], [9.874, 7.888, 17.862], [4.552, 2.884, 14.308], [7.494, 8.709, 15.336], [6.278, 4.582, 19.19], [0.257, 9.118, 18.417], [8.737, 9.13, 14.436], [0.483, 9.326, 14.446], [2.813, 10.228, 19.356], [0.333, 0.18, 17.629], [6.771, 1.462, 17.085], [0.98, 2.511, 16.1], [8.358, 5.602, 15.208], [2.436, 2.439, 19.996], [6.137, 1.036, 18.425], [10.395, 4.61, 15.158], [9.543, 10.468, 14.664], [9.924, 8.104, 14.995], [3.261, 3.774, 15.74], [7.509, 4.362, 17.62], [7.29, 3.921, 15.683]]}, "structure_after_r2SCAN": {"cell_angstrom": [10.5, 10.5, 29.0], "elements": "O O O O O Si Si O O O O O O O Si O O Si O O O Si Si Si Si O O Si O O O Si O Si O O O O O O O Si O O O Si O Si O O Si Si O O Si O Si O O Si Si O O O Si O Si O O Si O Si O O O O Hf Hf O Hf Hf O O O O O O O O Hf O O Hf Hf O Hf O Hf Hf O O O Hf O Hf Hf O Hf O Hf O O O O Hf O Hf Hf O Hf O Hf O Hf O O O O O O O O O O O O O O O Hf Hf Hf O O O Sn O Sn Be Be Be O O Be O O O O Sn O O O O Sn", "tags": "00010000110000011110000101110100111110010010011010111110110100111001111021121221221111122221212221111121122211212212122211121112221211222121211211111111111111111111", "positions_angstrom": [[8.595, 2.858, 5.483], [7.49, 2.323, 7.793], [4.572, 2.184, 8.078], [4.032, 6.764, 12.287], [8.938, 7.068, 8.735], [7.246, 3.088, 6.384], [4.482, 1.883, 6.488], [7.182, 4.684, 6.667], [6.468, 2.193, 15.72], [3.406, 0.867, 10.041], [0.291, 10.341, 8.148], [3.583, 8.041, 6.031], [9.866, 8.601, 6.442], [5.073, 6.066, 6.595], [10.054, 2.414, 6.085], [9.984, 4.49, 11.797], [9.353, 3.052, 15.155], [4.859, 1.4, 9.442], [5.834, 2.226, 10.41], [5.875, 2.416, 5.804], [7.478, 7.368, 6.633], [3.532, 6.531, 6.635], [8.811, 2.454, 8.715], [4.193, 8.376, 12.284], [6.568, 6.095, 7.17], [8.76, 3.796, 9.564], [0.633, 9.304, 12.778], [3.15, 10.341, 14.608], [2.935, 6.519, 8.156], [3.376, 5.007, 10.303], [10.207, 0.818, 5.747], [3.209, 9.513, 6.619], [4.037, 4.112, 12.754], [10.035, 8.651, 11.883], [6.964, 7.671, 17.411], [3.46, 1.392, 14.29], [9.026, 1.162, 9.642], [2.65, 5.409, 5.822], [6.499, 6.269, 8.791], [5.366, 10.334, 9.216], [4.184, 0.282, 6.243], [2.167, 3.931, 6.363], [0.945, 5.667, 9.834], [8.343, 9.506, 8.26], [10.048, 2.59, 7.695], [7.675, 6.786, 9.774], [5.92, 1.727, 13.062], [9.527, 10.202, 9.158], [7.813, 3.023, 11.876], [0.786, 3.398, 5.659], [3.384, 5.305, 11.927], [2.603, 2.892, 16.608], [9.911, 9.345, 10.442], [10.217, 7.065, 11.679], [0.508, 5.697, 11.399], [2.064, 4.099, 7.997], [3.827, 9.828, 9.585], [3.401, 9.232, 13.403], [1.741, 9.798, 6.023], [8.55, 4.229, 11.089], [8.673, 8.107, 7.466], [3.147, 9.31, 8.221], [7.828, 5.68, 10.957], [3.708, 8.779, 10.781], [7.127, 9.176, 11.737], [3.262, 2.797, 5.958], [2.335, 5.307, 9.068], [7.256, 8.183, 10.476], [7.248, 0.264, 11.466], [6.728, 1.798, 11.704], [8.501, 8.85, 12.643], [0.245, 10.005, 6.558], [3.962, 2.606, 23.285], [5.09, 2.932, 19.664], [4.239, 9.864, 15.764], [1.521, 2.606, 23.345], [8.259, 1.039, 19.254], [2.67, 4.355, 22.92], [9.17, 7.855, 21.331], [8.716, 7.447, 16.133], [0.082, 6.104, 21.821], [9.211, 9.61, 23.281], [4.705, 4.647, 17.764], [5.39, 6.28, 19.738], [1.754, 5.848, 15.931], [5.3, 9.21, 19.6], [1.792, 5.472, 12.356], [9.21, 2.61, 23.283], [6.769, 2.607, 23.338], [2.669, 0.855, 22.918], [6.45, 0.858, 21.52], [7.877, 5.87, 19.478], [7.916, 4.357, 22.912], [3.342, 4.149, 19.323], [1.521, 9.604, 23.344], [0.084, 2.607, 21.815], [9.173, 0.863, 21.327], [1.284, 0.858, 19.178], [4.407, 1.001, 18.988], [4.244, 7.385, 17.345], [10.188, 4.866, 17.427], [7.965, 9.605, 19.449], [2.67, 7.854, 22.921], [3.332, 1.668, 17.352], [1.051, 6.335, 18.08], [5.332, 6.108, 21.811], [6.446, 4.358, 21.521], [7.917, 7.856, 22.913], [1.559, 10.272, 15.036], [10.191, 1.132, 15.886], [3.922, 0.858, 21.333], [0.188, 9.766, 19.736], [6.77, 6.108, 23.336], [3.963, 9.61, 23.29], [7.127, 7.855, 19.399], [3.921, 7.861, 21.334], [3.557, 8.027, 19.148], [7.919, 0.858, 22.91], [1.198, 0.856, 21.529], [0.085, 9.605, 21.814], [2.689, 6.096, 19.3], [9.241, 4.336, 19.132], [2.142, 4.003, 17.726], [5.332, 2.607, 21.812], [5.768, 8.792, 12.511], [8.574, 1.289, 17.228], [10.266, 2.38, 19.527], [1.196, 4.358, 21.534], [1.523, 6.105, 23.351], [3.966, 6.108, 23.287], [0.065, 5.795, 19.723], [6.771, 9.608, 23.339], [5.811, 4.574, 14.854], [1.736, 8.203, 18.25], [9.167, 4.363, 21.328], [3.919, 4.361, 21.331], [9.211, 6.106, 23.292], [7.682, 2.99, 19.585], [1.198, 7.851, 21.532], [5.545, 8.426, 15.985], [5.332, 9.608, 21.815], [3.997, 5.686, 16.078], [4.881, 6.98, 14.932], [6.448, 7.858, 21.522], [9.917, 7.781, 17.702], [4.795, 2.864, 14.157], [7.418, 8.746, 15.159], [6.346, 4.54, 18.973], [0.352, 9.041, 18.248], [8.662, 9.266, 14.275], [0.47, 9.423, 14.277], [2.96, 10.125, 19.173], [0.476, 0.136, 17.484], [7.002, 1.417, 16.904], [1.184, 2.664, 15.82], [8.902, 5.617, 15.19], [2.63, 2.309, 19.719], [6.289, 0.96, 18.211], [10.687, 4.559, 15.534], [9.376, 10.647, 14.508], [9.928, 8.332, 14.906], [3.506, 3.717, 15.545], [7.639, 4.369, 17.45], [7.539, 3.898, 15.529]]}, "run_times": ["melt and quench of 2 cells with the learned potential PET-MAD, 64 runs (164 atoms): 2,167 to 7,486 s each on 4 vCPUs (AMD EPYC, Intel Xeon).", "r²SCAN relaxation, 128 runs (164 atoms): 135 to 988 s each on 16 vCPUs (AMD EPYC, Intel Xeon).", "HSE06 single point, 4 runs (164 atoms): 730 to 1,393 s each on 16 vCPUs (AMD EPYC, Intel Xeon)."]}